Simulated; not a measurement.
{"formula": "Sc3Pd2Al4", "space_group": "C2/m", "property": "plasma frequency and Fermi velocity", "method": {"name": "r²SCAN", "program": "The DFT code and BoltzTraP2 26.3.1", "known_error": "In our tests on 28 metals, its plasma frequencies missed the measured ones by 13% in the median and were mostly too high, most of all in the magnets Fe and FeSn, at 1.7 and 2.6 times the measured."}, "notes": ["BoltzTraP2 interpolated the bands from 988 irreducible k-points. The sums over the Fermi surface are at 300 K, without spin–orbit coupling. The plasma frequency is Drude's, unscreened. All electrons are taken to have one mean free path λ, which isn't calculated. Correlations that make electrons heavier are left out."], "structure": {"cell": {"a": 9.815, "b": 4.453, "c": 8.347, "beta": 119.02}, "sites": [["Sc", "2a", 0, 0, 0], ["Sc", "4i", 0.3424, 0, 0.3252], ["Pd", "4i", 0.3889, 0, 0.7229], ["Al", "4i", 0.0907, 0, 0.4166], ["Al", "4i", 0.3022, 0, 0.9616]], "relaxed_in": "r²SCAN", "starting_structure": "a calculated one from the Alexandria database"}, "values": {"plasma_frequency_eV": 2.82, "rms_fermi_velocity_1e5_m_per_s": 3.54, "resistivity_times_mean_free_path_1e-16_ohm_m2": 23.6, "lowest_plasma_frequency_eV": 2.49, "highest_plasma_frequency_eV": 3.18, "resistivity_times_mean_free_path_along_best_axis_1e-16_ohm_m2": 20.8, "resistivity_times_mean_free_path_along_worst_axis_1e-16_ohm_m2": 28.6}, "ground_state": {"method": "r²SCAN", "program": "dft", "energy_above_hull_meV_per_atom": 69, "magnetic_order": "none"}, "notes_on_the_results": {"notes": ["The plasma frequency is 3.18 eV at 13° from [101], 2.73 along b and 2.49 at 2° from [10−1], with a root mean square of 2.82. On their own k-mesh, these sums have 0.43 states per eV and atom at the Fermi level.", "The resistivity times λ is 20.8 × 10⁻¹⁶ Ω m² at 16° from [101], 22.7 along b and 28.6 at 5° from [10−1], with a harmonic mean of 23.6."]}, "run_times": {"this_property": ["r²SCAN single point with band energies, 5 runs (9 atoms, 288 k-points): from 8 s (bands at 134 k-points) to 18 s (bands at 988 k-points) on 16 vCPUs (AMD EPYC), summing to 60 s.", "BoltzTraP2, band interpolation and Boltzmann transport, 3 runs (9 atoms): from 3 s (5 bands, 134 irreducible k-points) to 6 s (6 bands, 988 irreducible k-points) on 4 vCPUs (AMD EPYC), summing to 13 s.", "Together these used 17 vCPU-minutes."]}}